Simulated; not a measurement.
{"formula": "CrBr3", "space_group": "R-3", "property": "relaxed structure and ground state", "method": {"name": "r²SCAN0", "program": "dft", "in_general": "The crystal is relaxed with density functional theory in a plane-wave PAW code, using r²SCAN0, a hybrid of r²SCAN with a quarter of exact exchange, with spin. DFT starts from a learned potential's guess (PET-MAD or PET-OMat) where that lies near the starting structure, and from the starting structure too where the guess goes far. A few collinear magnetic orders are tried wherever a moment survives, and the relaxation keeps the starting symmetry unless such an order lowers it. All this is at 0 K, for perfectly ordered crystals, without zero-point energy, spin–orbit coupling, a Hubbard U or long-range dispersion forces. Here r²SCAN relaxes each crystal first and searches its magnetic orders. r²SCAN0 then relaxes it again on a coarser k-mesh, and its energy is corrected to the usual mesh by the change that r²SCAN shows between the two. In HSE06, where we tested it, that leaves an error of about 2 meV per atom in an insulator, and up to 20 in a metal. Where both functionals give a crystal no moments and a gap of over 0.15 eV, and r²SCAN shows that the coarser mesh displaces its structure, that is corrected in the same way.", "caveats": ["It is sometimes given in P3, a subgroup of this structure's R-3."]}, "values": {"volume_Å3_per_atom": 28.2, "density_g_per_cm3": 4.29, "formation_energy_eV_per_atom": -1.228, "band_gap_eV": 4.08, "least_direct_gap_eV": 4.22, "magnetic_order": "ferromagnetic", "net_spin_moment_μB_per_formula_unit": 3.0, "largest_atomic_spin_moment_μB": 2.93}, "structure": {"cell": {"a": 6.371, "c": 19.252}, "sites": [["Cr", "6c", 0, 0, 0.1666], ["Br", "18f", -0.0221, 0.3115, 0.0924]], "relaxed_in": "r²SCAN0", "starting_structure": "a measured one from the Crystallography Open Database", "before_relaxation": {"space_group": "R-3", "cell": {"a": 6.26, "c": 18.2}, "sites": [["Cr", "6c", 0, 0, 0.1667], ["Br", "18f", 0, 0.3333, 0.0887]]}}, "measured": ["Measured at an unlisted temperature: a = 6.260 Å and c = 18.200 Å (Kongelige Norske Videnskapers Selskab, Forhandlinger 5, 42, 1932; COD 1010151). Cells that old were often given in kX units, and so may be 0.2% too short. The relaxed volume is 9.6% larger. In the measured cell, the relaxed fractional coordinates put every atom within 0.16 Å of its measured place."], "notes_on_the_results": {"notes": ["Relaxed CrBr₃: space group R-3, 8 atoms in the primitive cell, 28.20 Å³ per atom, 4.29 g/cm³", "Neighbours: Cr has 6 Br at 2.51 Å [CrBr₆ octahedron, angles 86 to 93°]. Br has 2 Cr at 2.51 Å (94° apart). The shortest Cr–Cr distance is 3.68 Å.", "The strongest bonds, judged by their lengths, form layers, and the shortest contact between those is Br–Br at 4.11 Å.", "DFT ends in this structure both from the starting structure and from a learned potential's guess. Those two relaxations were in r²SCAN, from whose result r²SCAN0 went on.", "Formation energy: −1.228 eV per atom, from antiferromagnetic bcc Cr (space group Im-3m) and solid Br₂ (space group Cmce).", "Magnetism: undecided, since r²SCAN0 can't rank its best parallel and opposed orders. The results here are for the one that is ferromagnetic, with a net moment of 3.00 μB per formula unit (μ₀M = 0.310 T). The moments within atomic spheres, whose radii are about 0.4 of each atom's shortest bond and so grow with it, are Cr 2.93, Br −0.05 μB. r²SCAN searched the magnetic orders from ten collinear starts, and its best with opposed spins was then relaxed in r²SCAN0 too. In r²SCAN0 that lies 0.3 meV per Cr above parallel spins, which is too little to rank them. In r²SCAN itself, the best order with opposed spins lies 0.7 meV per Cr above parallel spins.", "r²SCAN had relaxed the crystal to 28.21 Å³ per atom.", "Band gap (r²SCAN0): 4.08 eV, indirect, from Γ to a point near k = (0.2, 0.34, 1.03). Both edges belong to the majority spin. The least direct gap within one spin is 4.22 eV, at the zone-boundary point k = (0, 0, 1.5). On this structure r²SCAN's gap is 2.09 eV, from the zone-boundary point k = (0.5, 0, 0.5) to a point near k = (0.2, 0.34, 1.03), and its least direct gap within one spin is 2.13 eV. Here k is in the reciprocal axes of the conventional cell."]}, "run_times": {"this_calculation": ["r²SCAN single point, 15 runs: from 4 s (8 atoms, 25 k-points, light settings) to 14 s (8 atoms, 196 k-points, spin-polarised) on 4 vCPUs (AMD EPYC), summing to 1.9 min.", "r²SCAN single point, 2 runs (spin-polarised): 6 s (32 atoms, 8 k-points, light settings) and 7 s (16 atoms, 98 k-points) on 16 vCPUs (AMD EPYC).", "r²SCAN relaxation, 4 runs (spin-polarised): from 4 s (8 atoms, 50 k-points, 7 steps) to 9 s (16 atoms, 98 k-points, 2 steps) on 16 vCPUs, summing to 22 s.", "r²SCAN relaxation (8 atoms, 50 k-points, spin-polarised, 5 steps): 11 s on 4 vCPUs (AMD EPYC).", "r²SCAN0 single point, 2 runs (spin-polarised): 16 s (16 atoms, 16 k-points) and 18 s (8 atoms, 32 k-points) on 16 vCPUs (AMD EPYC).", "PBEsol+U single point, 2 runs (16 k-points, spin-polarised): 4 s (8 atoms) and 5 s (16 atoms) on 4 vCPUs (AMD EPYC).", "r²SCAN0 single point, 2 runs (spin-polarised): 81 s (16 atoms, 16 k-points) and 3.6 min (8 atoms, 32 k-points) on 16 vCPUs.", "r²SCAN0 relaxation, 2 runs (spin-polarised, 5 steps): 33 s (8 atoms, 32 k-points) and 52 s (16 atoms, 16 k-points) on 16 vCPUs (AMD EPYC).", "r²SCAN single point with band energies, 3 runs (8 atoms, 196 k-points, spin-polarised): from 4 s (bands at 15 k-points) to 7 s (bands at 56 k-points) on 16 vCPUs, summing to 16 s.", "r²SCAN0 single point with band energies (8 atoms, 50 k-points, bands at 3 k-points, spin-polarised): 24 s on 16 vCPUs (AMD EPYC).", "Together these used 2.3 vCPU-hours."]}}